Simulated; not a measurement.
{"material": "amorphous SiO₂/largely crystalline HfO₂ with an oxide layer of 75% Yb and 25% Ba", "family": "dipole layers between amorphous silica and largely crystalline hafnia", "design": {"dopant": "Ba", "codopant": "Yb", "share": 75}, "added_cations_1e14_per_cm2": {"Ba": 1.81, "Yb": 5.44}, "method": "Learned potentials made this structure. NEP89 quenched the two films, and PET-MAD relaxed them, and then, with every mass set to 25 u, melted the middle of the stack at 5000 K, held it at 3200 K for 4.5 ps, cooled it to 1400 K in 9 ps and then to 100 K, and relaxed it. r²SCAN in VASP at 420 eV (PAW, Γ point, dipole correction) then relaxed it for up to 12 steps, towards 0.12 eV/Å. Atoms tagged 0 stayed where the potentials put them, and those tagged 2 moved as one body. A threshold shift is the vacuum step of a blank, which is the same stack with a layer of HfO₂, less this stack's. The learned potential is poor for open 4f shells, so it melted Lu in place of Yb, and only the DFT relaxation tells the two apart. There Yb is trivalent, with its 4f electrons held in the core, so their levels are left out of the gap. Our DFT code has no PAW file of Eu, Gd or Yb with 4f in the core, so VASP calculated these cells. The undoped ones are our DFT code's.", "check_against_measurements": "This method missed its check: for six elements, differences between mean shifts were 0.32 V off, where 0.25 was allowed and predicting no change gives 0.44. That supports a large change's direction, and not its size. The other quantities are unchecked. No measured shift was compared for Ba. No measured shift was compared for Yb.", "limits": "There is no silicon channel, gate metal or fixed charge, and the layer was put at the interface by hand. The potentials have no explicit long-range electrostatics. PET-MAD's energies favour large dipoles more than r²SCAN's do, so it probably exaggerates differences between layers. The slab's free faces can set its gap. The melt's height is fixed by an assumed volume for each oxide, which the added thickness mostly repeats.", "note": "This is one small glass. Its step scatters from glass to glass by 0.6 to 1.2 V, depending on the layer, so only the mean of many is a prediction. A state's shares are of its weight inside VASP's PAW spheres, and another division would give other shares.", "zero_of_the_shifts": "The blank only adds HfO₂ to HfO₂, which should shift nothing, yet its vacuum step lies 0.26 ± 0.05 V from that of the stack with no layer, for an unknown cause. So the zero of these shifts is unsure by about that much, and those from the blank were mostly more negative than the measured ones.", "threshold_shift_of_all_cells_V": {"mean": -0.688, "standard_error": 0.084, "cells": 128, "mean_from_the_stack_with_no_layer": -0.423}, "r2SCAN": {"vacuum_step_hafnia_less_silica_eV": 0.014, "slab_gap_eV": 4.028, "highest_filled_state_shares": {"O": 0.94, "Si": 0.0, "Hf": 0.06, "Ba": 0.0, "Yb": 0.0}, "lowest_empty_state_shares": {"O": 0.51, "Si": 0.3, "Hf": 0.04, "Ba": 0.04, "Yb": 0.11}, "threshold_shift_V": -1.534, "largest_force_left_eV_per_angstrom": 0.194, "dopants": {"Ba": {"effective_coordination_number": 5.9, "oxygen_bond_angstrom": 2.685, "share_of_its_oxygens_on_Si": 0.93, "share_of_its_oxygens_on_Hf": 0.4}, "Yb": {"effective_coordination_number": 5.51, "oxygen_bond_angstrom": 2.225, "share_of_its_oxygens_on_Si": 0.56, "share_of_its_oxygens_on_Hf": 0.67}}, "Si_O_Si_bridges": 37, "oxygens_on_one_Si": 22, "O_O_bonds": 0}, "structure_from_the_learned_potentials": {"cell_angstrom": [10.5, 10.5, 29.0], "elements": "O Si O Si O O O Si O O Si Si O O Si Si O Si O Si O O O O O O Si O O Si Si O Si O O O O O O O O O Si O Si Si Si Si O O O O O O O O Si Si O O O O Si Si O O Si O O O O Si O O Hf O Hf O O O O O O O Hf Hf O Hf O O O O O O O O O O O Hf O Hf O O O Hf Hf O Hf O Hf O O O O Hf O O O O O Hf Hf Hf O Hf O Hf O O O O O Hf Hf O Hf Hf Hf O Hf O Hf O O O Ba O O O Yb O O Yb Yb Yb Ba O Yb O O O Yb", "tags": "1001101011100111000101100011100111001000000110010111100010001011001111101211211111111112221221112222222121112221222121212221111122212112222111221111111111111111111", "positions_angstrom": [[8.145, 4.095, 16.804], [8.084, 5.656, 6.463], [2.458, 1.23, 7.66], [2.265, 1.734, 10.896], [4.09, 6.288, 9.859], [4.621, 7.228, 5.368], [2.18, 2.903, 9.782], [8.967, 0.831, 7.048], [4.133, 7.036, 12.347], [7.027, 9.372, 10.915], [5.257, 2.22, 10.948], [7.81, 8.662, 6.665], [7.625, 8.585, 8.298], [8.259, 7.123, 10.254], [3.127, 6.298, 11.265], [8.069, 8.686, 9.875], [8.011, 5.58, 8.092], [2.859, 3.557, 5.63], [8.404, 7.239, 6.136], [10.472, 6.275, 14.237], [5.014, 1.647, 7.106], [9.372, 5.728, 15.284], [1.889, 2.045, 12.397], [6.356, 9.006, 6.033], [0.539, 3.223, 7.828], [4.599, 8.04, 7.832], [4.905, 3.18, 15.304], [9.276, 4.782, 10.447], [1.58, 2.764, 15.26], [5.016, 5.669, 5.782], [3.93, 6.607, 8.258], [6.292, 1.308, 11.846], [1.244, 7.371, 9.107], [2.485, 5.008, 11.927], [9.648, 1.973, 6.099], [4.716, 5.544, 7.36], [1.194, 0.518, 10.43], [10.43, 6.488, 8.816], [6.643, 5.344, 5.698], [5.637, 10.237, 8.622], [2.336, 6.854, 8.016], [2.965, 3.714, 7.242], [6.07, 1.26, 8.253], [4.395, 1.729, 15.622], [9.972, 0.76, 16.182], [10.417, 3.417, 6.309], [4.815, 8.59, 6.302], [8.317, 9.634, 17.885], [9.85, 0.458, 8.342], [9.455, 9.481, 10.344], [7.7, 4.479, 12.558], [3.848, 1.272, 10.83], [1.908, 7.28, 10.623], [3.967, 4.629, 5.036], [7.546, 1.38, 7.606], [0.984, 8.976, 8.908], [6.873, 10.326, 12.288], [3.644, 0.997, 6.517], [3.87, 9.921, 6.087], [9.304, 4.615, 6.079], [5.006, 3.61, 11.624], [1.226, 3.705, 5.327], [8.976, 5.946, 9.371], [9.241, 4.727, 12.093], [8.76, 9.914, 6.26], [3.258, 1.998, 5.271], [0.138, 10.194, 9.476], [8.221, 0.274, 13.039], [5.918, 2.325, 9.475], [9.897, 6.106, 12.699], [6.866, 9.962, 18.526], [2.073, 2.758, 8.194], [3.941, 4.05, 14.251], [3.145, 9.018, 22.143], [8.125, 3.787, 18.727], [9.508, 9.833, 18.991], [1.393, 7.904, 22.428], [1.285, 7.546, 20.174], [6.368, 4.688, 19.521], [3.443, 4.91, 19.275], [3.127, 7.033, 15.222], [0.608, 7.55, 17.461], [2.942, 9.737, 17.077], [4.874, 2.405, 20.358], [2.996, 1.081, 19.888], [3.101, 6.728, 19.765], [2.782, 9.486, 14.203], [10.144, 10.491, 23.531], [8.392, 4.088, 23.957], [4.891, 4.088, 23.964], [5.179, 8.461, 15.899], [8.395, 1.282, 23.906], [1.395, 9.342, 23.955], [4.913, 7.6, 20.205], [8.375, 2.093, 20.131], [6.048, 6.141, 14.959], [10.143, 9.018, 22.142], [8.392, 9.34, 23.957], [4.893, 6.531, 23.907], [3.145, 5.238, 23.533], [10.14, 1.241, 21.946], [3.145, 10.487, 23.534], [1.39, 6.532, 23.9], [8.603, 5.89, 18.787], [1.389, 1.284, 23.903], [10.437, 1.495, 19.524], [9.994, 7.696, 19.115], [0.574, 10.226, 15.594], [6.643, 10.489, 23.533], [3.146, 3.768, 22.142], [8.392, 2.653, 22.431], [1.416, 0.08, 19.535], [6.639, 3.769, 22.144], [3.145, 1.241, 21.951], [4.894, 9.339, 23.96], [2.035, 3.737, 13.564], [6.638, 6.492, 21.951], [5.696, 9.525, 13.037], [6.641, 9.02, 22.141], [1.453, 2.486, 20.356], [10.143, 6.49, 21.947], [8.392, 7.904, 22.431], [6.642, 5.237, 23.535], [1.773, 8.387, 16.104], [6.033, 6.852, 17.837], [4.625, 6.364, 16.37], [8.276, 7.849, 20.337], [4.345, 8.42, 14.088], [1.396, 4.09, 23.957], [3.144, 6.491, 21.949], [4.897, 1.282, 23.909], [3.42, 7.313, 17.862], [8.394, 6.529, 23.901], [4.738, 3.558, 18.656], [6.776, 6.627, 19.76], [10.144, 3.766, 22.142], [4.893, 7.901, 22.432], [1.395, 2.652, 22.43], [10.144, 5.238, 23.53], [8.486, 8.101, 17.458], [6.42, 1.053, 19.818], [0.31, 1.449, 17.388], [4.892, 2.651, 22.434], [6.642, 1.243, 21.949], [3.307, 2.153, 18.19], [9.484, 1.985, 15.199], [0.404, 9.92, 13.047], [8.56, 0.12, 16.631], [6.49, 2.372, 18.338], [10.074, 3.408, 18.549], [10.315, 3.744, 16.293], [4.849, 4.223, 16.649], [1.109, 5.173, 14.576], [8.135, 2.436, 13.599], [4.809, 9.038, 17.954], [7.807, 6.243, 16.541], [4.353, 9.242, 10.285], [9.974, 3.443, 12.763], [2.52, 1.195, 16.396], [4.671, 10.444, 19.632], [6.316, 3.234, 14.488], [0.47, 7.776, 14.475], [5.704, 4.929, 13.123]]}, "structure_after_r2SCAN": {"cell_angstrom": [10.5, 10.5, 29.0], "elements": "O Si O Si O O O Si O O Si Si O O Si Si O Si O Si O O O O O O Si O O Si Si O Si O O O O O O O O O Si O Si Si Si Si O O O O O O O O Si Si O O O O Si Si O O Si O O O O Si O O Hf O Hf O O O O O O O Hf Hf O Hf O O O O O O O O O O O Hf O Hf O O O Hf Hf O Hf O Hf O O O O Hf O O O O O Hf Hf Hf O Hf O Hf O O O O O Hf Hf O Hf Hf Hf O Hf O Hf O O O Ba O O O Yb O O Yb Yb Yb Ba O Yb O O O Yb", "tags": "1001101011100111000101100011100111001000000110010111100010001011001111101211211111111112221221112222222121112221222121212221111122212112222111221111111111111111111", "positions_angstrom": [[7.728, 3.94, 16.585], [8.084, 5.656, 6.463], [2.458, 1.23, 7.66], [2.231, 1.715, 10.893], [4.041, 6.266, 9.854], [4.621, 7.228, 5.368], [2.174, 2.886, 9.775], [8.967, 0.831, 7.048], [4.011, 7.008, 12.315], [6.983, 9.369, 10.9], [5.184, 2.217, 10.908], [7.81, 8.662, 6.665], [7.625, 8.585, 8.298], [8.247, 7.132, 10.243], [3.018, 6.262, 11.236], [8.04, 8.693, 9.877], [8.011, 5.58, 8.092], [2.859, 3.557, 5.63], [8.404, 7.239, 6.136], [10.188, 6.259, 14.223], [5.014, 1.647, 7.106], [9.12, 5.626, 15.26], [1.785, 2.027, 12.365], [6.356, 9.006, 6.033], [0.539, 3.223, 7.828], [4.599, 8.04, 7.832], [4.583, 3.15, 15.092], [9.195, 4.758, 10.422], [1.238, 2.762, 15.16], [5.016, 5.669, 5.782], [3.93, 6.607, 8.258], [6.225, 1.335, 11.845], [1.235, 7.378, 9.091], [2.307, 4.979, 11.821], [9.648, 1.973, 6.099], [4.716, 5.544, 7.36], [1.18, 0.505, 10.404], [10.43, 6.488, 8.816], [6.643, 5.344, 5.698], [5.637, 10.237, 8.622], [2.336, 6.854, 8.016], [2.965, 3.714, 7.242], [6.07, 1.26, 8.253], [4.087, 1.682, 15.35], [9.603, 0.641, 16.034], [10.417, 3.417, 6.309], [4.815, 8.59, 6.302], [7.834, 9.502, 17.649], [9.85, 0.458, 8.342], [9.43, 9.485, 10.333], [7.498, 4.43, 12.456], [3.806, 1.234, 10.812], [1.863, 7.311, 10.608], [3.967, 4.629, 5.036], [7.546, 1.38, 7.606], [0.984, 8.976, 8.908], [6.732, 10.302, 12.27], [3.644, 0.997, 6.517], [3.87, 9.921, 6.087], [9.304, 4.615, 6.079], [4.862, 3.628, 11.495], [1.226, 3.705, 5.327], [8.967, 5.951, 9.368], [9.053, 4.716, 12.063], [8.76, 9.914, 6.26], [3.258, 1.998, 5.271], [0.126, 10.186, 9.471], [8.058, 0.226, 13.058], [5.906, 2.32, 9.466], [9.599, 6.13, 12.683], [6.372, 9.876, 18.243], [2.073, 2.758, 8.194], [3.641, 4.063, 14.069], [2.565, 8.824, 21.851], [7.571, 3.609, 18.494], [8.976, 9.697, 18.805], [0.813, 7.71, 22.136], [0.738, 7.352, 19.952], [5.811, 4.511, 19.256], [2.888, 4.762, 18.936], [2.802, 7.106, 14.977], [0.128, 7.427, 17.354], [2.522, 9.671, 17.038], [4.312, 2.255, 20.076], [2.448, 0.898, 19.586], [2.526, 6.543, 19.498], [2.584, 9.713, 14.099], [9.564, 10.297, 23.239], [7.812, 3.895, 23.665], [4.311, 3.894, 23.673], [4.818, 8.434, 15.794], [7.815, 1.089, 23.614], [0.816, 9.149, 23.663], [4.334, 7.416, 19.911], [7.79, 1.938, 19.898], [5.72, 6.108, 14.838], [9.563, 8.825, 21.85], [7.812, 9.147, 23.665], [4.313, 6.338, 23.616], [2.565, 5.044, 23.241], [9.56, 1.048, 21.655], [2.565, 10.294, 23.242], [0.81, 6.339, 23.608], [8.054, 5.717, 18.59], [0.809, 1.09, 23.612], [9.892, 1.286, 19.359], [9.433, 7.548, 18.954], [0.264, 10.159, 15.473], [6.064, 10.295, 23.242], [2.566, 3.575, 21.85], [7.812, 2.459, 22.139], [0.855, -0.123, 19.418], [6.059, 3.576, 21.852], [2.565, 1.048, 21.659], [4.314, 9.146, 23.669], [1.683, 3.744, 13.486], [6.058, 6.298, 21.66], [5.487, 9.518, 12.914], [6.061, 8.826, 21.849], [0.932, 2.309, 20.07], [9.563, 6.297, 21.655], [7.812, 7.71, 22.139], [6.062, 5.044, 23.243], [1.409, 8.242, 16.13], [5.538, 6.725, 17.621], [4.206, 6.276, 16.141], [7.678, 7.704, 20.07], [4.044, 8.507, 14.012], [0.816, 3.897, 23.665], [2.564, 6.298, 21.658], [4.317, 1.089, 23.618], [2.868, 7.18, 17.567], [7.815, 6.336, 23.609], [4.196, 3.388, 18.387], [6.223, 6.425, 19.524], [9.564, 3.573, 21.85], [4.313, 7.708, 22.14], [0.815, 2.459, 22.138], [9.564, 5.045, 23.238], [8.006, 7.959, 17.257], [5.881, 0.922, 19.556], [-0.125, 1.341, 17.268], [4.312, 2.458, 22.142], [6.062, 1.05, 21.658], [2.827, 1.975, 17.886], [9.161, 1.903, 15.08], [0.185, 9.854, 12.97], [8.183, -0.04, 16.394], [5.954, 2.229, 18.066], [9.515, 3.256, 18.42], [9.94, 3.584, 16.305], [4.474, 4.16, 16.449], [0.918, 5.257, 14.46], [7.84, 2.42, 13.519], [4.367, 8.865, 17.867], [7.399, 6.091, 16.354], [4.311, 9.205, 10.294], [9.832, 3.466, 12.753], [2.218, 1.022, 16.003], [4.168, 10.291, 19.458], [6.016, 3.235, 14.314], [0.14, 7.774, 14.472], [5.466, 4.96, 12.996]]}, "run_times": ["melt and quench of 2 cells with the learned potential PET-MAD, 64 runs (163 atoms): 3,443 to 9,035 s each on 4 vCPUs (AMD EPYC, Intel Xeon).", "r²SCAN relaxation in VASP, 128 runs (163 atoms): 1,469 to 5,126 s each on 16 vCPUs (AMD EPYC, Intel Xeon).", "HSE06 single point in VASP, 4 runs (163 atoms): 1,320 to 2,649 s each on 16 vCPUs (AMD EPYC, Intel Xeon)."]}